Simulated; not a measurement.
{"formula": "TiRhZn", "space_group": "P-3m1", "property": "relaxed structure and formation energy", "method": {"name": "r²SCAN", "program": "dft", "known_error": "On alloys and other crystals with few anions or none in our tests, it missed measured formation enthalpies by 0.05 eV per atom and volumes by 1.5% on average. Its competing phases and elements may have used any of our builds. Put on one zero, their energies agreed within 0.13 meV per atom in nine of ten, but about one magnetic run in fifty ended in another state."}, "notes": ["A learned potential took the relaxation's first steps, and DFT finished it. No distortion of lower symmetry was looked for, except any that an order of spins or orbitals brings, so the crystal may be unstable against one.", "The hull is built from a list of measured and predicted phases of these elements, in the same method. Most of those were relaxed by a learned potential and then loosely by DFT, which in a few left the potential's cell as it was.", "In our tests the cohesive energies of 22 transition metals missed by 0.4 eV per atom on average, and a compound carries its elements' errors in proportion.", "The states at the Fermi level are averaged over about 0.1 eV.", "A label such as Zn1 counts that element's sites, in the structure's order.", "The formation energy is relative to ω-Ti (lower in r²SCAN than its usual form), fcc Rh and hcp Zn.", "Our list of phases has no other structure of this formula, so none was compared."], "values": {"formation_energy_eV_per_atom": -0.641, "energy_above_hull_meV_per_atom": 26, "cohesive_energy_eV_per_atom": 4.51, "band_gap_eV": 0.0, "states_at_fermi_level_per_eV_per_atom": 0.46, "unenhanced_sommerfeld_coefficient_mJ_per_K2_per_mol_of_atoms": 1.09, "density_g_per_cm3": 8.3, "volume_Å3_per_atom": 14.42, "magnetic_order": "none", "dimensions_of_bonding": 3, "is_polar": false, "nearest_neighbours_Å": {"Ti–Rh": 2.57, "Zn–Zn": 2.63}, "neighbours": {"Ti": "5 Rh (1 at 2.57, 3 at 2.58 and 1 at 2.68 Å), 6 Zn (3 at 2.71 and 3 at 3.00 Å) and 3 Ti at 3.21 Å", "Rh": "5 Ti (1 at 2.57, 3 at 2.58 and 1 at 2.68 Å) and 6 Zn (3 at 2.73 and 3 at 2.97 Å)", "Zn1": "2 Zn at 2.63 Å, 6 Ti at 2.71 Å and 6 Rh at 2.97 Å", "Zn2": "2 Zn at 2.63 Å, 6 Rh at 2.73 Å and 6 Ti at 3.00 Å"}, "shortest_distances_of_other_pairs_Å": {"Rh–Rh": 3.28}, "lowest_mixture_of_other_formulas": [{"formula": "TiRh2Zn", "space_group": "Fm-3m", "share_of_atoms": 0.571, "formation_energy_eV_per_atom": -0.856, "structure_is_from": "the Materials Project"}, {"formula": "TiZn2", "space_group": "P6_3/mmc", "share_of_atoms": 0.286, "formation_energy_eV_per_atom": -0.29, "structure_is_from": "the Materials Project"}, {"formula": "Ti2Rh", "space_group": "I4/mmm", "share_of_atoms": 0.143, "formation_energy_eV_per_atom": -0.667, "structure_is_from": "the Materials Project"}], "energy_above_that_mixture_meV_per_atom": 26}, "structure": {"cell": {"a": 4.361, "c": 5.253}, "sites": [["Ti", "2d", "1/3", "2/3", 0.1898], ["Rh", "2d", "1/3", "2/3", 0.7008], ["Zn", "1a", 0, 0, 0], ["Zn", "1b", 0, 0, 0.5]], "relaxed_in": "r²SCAN", "before_relaxation": {"source": "a calculated one from the Open Quantum Materials Database", "space_group": "P-3m1", "cell": {"a": 4.384, "c": 5.289}, "sites": [["Ti", "2d", "1/3", "2/3", 0.1893], ["Rh", "2d", "1/3", "2/3", 0.7025], ["Zn", "1a", 0, 0, 0], ["Zn", "1b", 0, 0, 0.5]]}}, "notes_on_the_results": {"notes": ["The relaxed crystal is itself among the listed phases, one from OQMD.", "No lower state came from starting with parallel or opposed spins."]}, "run_times": {"relaxation_and_ground_state": ["The learned potential PET-MAD, first guess at the structure, which DFT may not use (6 atoms): 11 s on 4 vCPUs (Intel Xeon).", "r²SCAN single point, 10 runs: from 6 s (6 atoms, 448 k-points, light settings) to 13 s (12 atoms, 243 k-points, spin-polarised, light settings) on 4 vCPUs, summing to 90 s.", "r²SCAN single point (12 atoms, 243 k-points, spin-polarised, light settings): 3 s on one H100 GPU.", "r²SCAN single point, 2 runs (12 atoms, 256 k-points, spin-polarised, light settings): 14 to 44 s each on 16 vCPUs (Intel Xeon).", "r²SCAN relaxation (6 atoms, 525 k-points, 6 steps): 20 s on 4 vCPUs (Intel Xeon Platinum 8488C).", "r²SCAN single point with band energies (6 atoms, 486 k-points, bands at 250 k-points): 14 s on 4 vCPUs (Intel Xeon 6975P-C).", "Together these used 24 vCPU-minutes and 3 s of an H100."]}}